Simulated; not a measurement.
{"formula": "SrCaN", "space_group": "C2/m", "property": "Bader charges", "method": {"name": "r²SCAN+rVV10, with Bader's analysis of the density", "program": "our DFT code", "known_error": "In our tests on over 100 crystals, our DFT code's and VASP's mean charges of an element differed by 0.01 e in the median, and by about 0.3 e at most, in perchlorates, where our DFT code's match a calculation with all the electrons."}, "notes": ["A Bader charge is not an oxidation state: in a salt it's usually smaller, and in an alloy it also counts how the atoms share the space.", "Our own script averages the atoms' charges, and gives any maximum of the density on a bond between two like atoms of a non-metal or metalloid to those atoms.", "Electrons between the atoms, as in an electride, count as an atom's unless the density has a maximum there."], "values": {"mean_charges_e": {"Sr": 1.17, "Ca": 0.87, "N": -2.04}, "mean_basin_volumes_Å3": {"Sr": 26.9, "Ca": 30.2, "N": 22.4}}, "structure": {"cell": {"a": 13.733, "b": 3.704, "c": 6.4, "beta": 102.31}, "sites": [["Sr", "4i", 0.1453, 0, 0.3684], ["Ca", "4i", 0.3396, 0, 0.1246], ["N", "4i", 0.249, 0, 0.7585]], "relaxed_in": "r²SCAN+rVV10", "starting_structure": "a calculated one from the Alexandria database"}, "ground_state": {"method": "r²SCAN+rVV10", "program": "our DFT code", "energy_above_hull_meV_per_atom": 5, "magnetic_order": "none"}, "run_times": {"this_property": ["Our DFT code, r²SCAN+rVV10 single point with Bader charges (6 atoms, 588 k-points): 10 s on 16 vCPUs (AMD EPYC)."]}}